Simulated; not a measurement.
{"formula": "Ca2HfO4", "space_group": "Pbam", "property": "point defect", "of": {"defect": "Pm on Ca's site"}, "method": {"name": "r²SCAN supercell at one k-point, searched from several starting structures in PBEsol, corrected for its size, and set against HSE06's band edges, with the 4f electrons of Pm held in the core, as many as Pm³⁺ has", "program": "VASP 6.6.1, with our DFT code for the band edges and the permittivity, and pydefect 0.10.1 for the correction", "known_error": "This sort of defect wasn't checked systematically, but donors' levels deeper than 0.1 eV were 0.4 eV from measured ones on average, and anion vacancies' 0.6 eV; any level at which the 4f shell of Pm gains or loses an electron is missing, and so is any charge that needs one; formation energies were 0.5 eV off for Schottky and Frenkel pairs, nearly all in halides, and a like calculation of neutral oxygen vacancies was 0.8 eV off."}, "notes": ["Charges from +1 to −1 were calculated, in a supercell of 84 atoms whose images lie 11.3 Å apart. There, at one mean-value k-point, away from Γ, VASP relaxed eleven defect structures with PBEsol, and then, with r²SCAN, the best at each charge that the defect held. A relaxation stops, often at its first step in the second functional, once it is predicted to gain under 4 meV more in the first or 8 meV in the second, and that gain is counted. One that runs out of steps may have up to 50 meV left. The size correction (after Kumagai and Oba) uses a static permittivity of 12 to 23 by axis.", "The remaining notes are on the crystal's structure and ground state.", "The gap in r²SCAN is typically 20 to 30% too narrow, by our tests."], "caution": "Some of these results are doubtful; see the notes after them.", "structure": {"cell": {"a": 5.709, "b": 9.847, "c": 3.263}, "sites": [["Ca", "4g", 0.0668, 0.3195, 0], ["Hf", "2b", 0, 0, 0.5], ["O", "4g", 0.2278, 0.0444, 0], ["O", "4h", 0.1378, 0.8065, 0.5]], "relaxed_in": "r²SCAN", "starting_structure": "a calculated one from the Materials Project"}, "values": {"host_band_gap_eV": 5.47, "stable_charges": [1, 0], "further_charges_may_be_stable": true, "transition_levels": [{"charges": "+1/0", "above_valence_band_eV": null, "below_conduction_band_eV": null}], "formation_energy_with_fermi_level_at_valence_band_top_eV": {"+1": -4.34, "0": null, "-1": 6.22}, "formation_energy_with_fermi_level_in_mid_gap_eV": -1.6, "growth_for_these_energies": {"favours_the_defect": "most", "chemical_potentials_from_elements_at_0_K_eV": {"Pm": -0.33, "Ca": -0.53}, "in_equilibrium_with": ["solid CaO from the Materials Project", "solid CaHfO₃ from the Materials Project", "solid Hf₆O (structure by analogy)", "solid Pm₂O₃ from the Materials Project"]}, "unpaired_electrons_outside_4f_shells": {"+1": 0, "0": 1}}, "ground_state": {"method": "r²SCAN", "program": "our DFT code", "energy_above_hull_meV_per_atom": 3, "magnetic_order": "none"}, "notes_on_the_results": {"notes": ["Aligned by the mean electrostatic potential, HSE06's valence-band top lies 0.73 eV below r²SCAN's, and its conduction-band bottom 0.34 eV above r²SCAN's, whose gap is 4.40 eV with the supercell's settings. These values leave out spin–orbit coupling, which hardly changes the ground state's gap. Unless it is said below, a deep level stays put while those edges move, so its depth changes by that edge's shift.", "It isn't known whether the defect can turn negative.", "At a charge of +1, it has 7 O at 2.34 to 2.77 Å, where Ca had 7 O at 2.35 to 2.86 Å. At a charge of 0 the defect has the localised electron. 28% of its orbital is on one Pm, with 9% on one Ca and 15% in all on two Hf nearby. The Pm's 7 bonds to O, of 2.34 to 2.77 Å, change by between −0.02 and +0.09 Å.", "These energies put the crystal 3 meV per atom above its competing phases of other formulas, which is within the functional's error, so it is taken as level with them, which narrows the chemical potentials' range or fixes them.", "The following capture's numbers are only for information, and aren't settled, since the energy of one of its two charges isn't. At a charge of 0 the defect can capture a hole from the valence-band top, which frees 5.03 eV. The atoms then move, by 2.0 amu^½ Å in mass-weighted distance, and give 0.87 eV to phonons, so the emission peaks at 4.16 eV. Of that relaxation, 0.37 eV is the correction for the cell's size, mostly for the ions' polarisation beyond it. The motion and its forces are only those within the cell. By the forces that set off that motion, the phonons' mean energy is 58 meV, and so the Huang–Rhys factor is 15. That makes the band 0.53 eV wide at half its height in the cold, and 0.59 eV at 300 K. The two states' parabolas cross 5.0 eV up, which is the classical barrier to capture without light. Any error in HSE06's gap passes into these energies.", "The 4f electrons of Pm are held in the core, so any band edge, level or trapping that they would bring is left out. At a charge of −1 the extra electrons spread widely from each of the search's usual starting structures that settled in PBEsol, whose conduction band lies too low. So four distorted starting structures were relaxed again at a k-point where that band lies 0.58 eV higher. The lowest structure that kept those electrons localised was relaxed in r²SCAN at the usual k-point, and kept them there too.", "At a charge of 0 the electron is loosely trapped. In our tests such ones came out up to 1.1 eV deeper than in HSE06, so that charge's energy and levels aren't settled.", "These numbers aren't settled, and are only for information. With the Fermi level at the valence-band top, the formation energy came out at 0.69 eV at a charge of 0. A localised carrier's energy is from an orbital of the distorted cell without it, and moves with its band edge from r²SCAN to HSE06. Counted from the valence-band top, the runs put the level (+1/0) at 5.03 eV.", "O₂ is taken as no richer than at 1000 K and 1 bar, and all else is at 0 K. With the Fermi level less than 4.34 eV above the valence-band top its energy is below zero, so it would form until it had pushed the Fermi level back.", "Only the nearest neighbours are listed, so longer bonds may be left out. HSE06 often makes so wide a gap too narrow, by a few tenths of an eV or, in the widest, by over 2 eV, so levels may lie further from one edge or both than is given, and one just inside the true gap may be missed. The edges' error also passes into the formation energies of charged states, and of those with a shallow or localised carrier.", "The remaining notes are on the crystal's structure and ground state.", "Learned potentials relaxed some other structures of this formula and put them higher, and DFT didn't calculate them, so one may still be lower."]}, "run_times": {"this_property": ["Our DFT code, r²SCAN single point (14 atoms, 60 k-points): 6 s on 4 vCPUs (AMD EPYC).", "Our DFT code, HSE06 single point with band energies (14 atoms, 30 k-points, bands at 2 k-points): 39 s on 16 vCPUs (AMD EPYC).", "Our DFT code, r²SCAN single point with band energies (14 atoms, 135 k-points, bands at 4 k-points): 11 s on 4 vCPUs (AMD EPYC).", "Our DFT code, r²SCAN DFPT Γ-point phonons, permittivity and Born charges with their ground state (14 atoms, 60 k-points, further k-points of its own for the field's response): 1.9 min on 4 vCPUs (Intel Xeon 6975P-C).", "pydefect, finite-size charge corrections, 18 runs: 2 to 4 s each on 4 vCPUs, summing to 45 s.", "Its runs, timed or not, include those on the perfect crystal, and any on an element, but not those behind its hull of competing phases."]}}